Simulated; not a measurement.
{"formula": "Zn2SiO4", "space_group": "R-3", "property": "relaxed structure and ground state", "method": {"name": "optB88-vdW", "program": "VASP 6.6.1", "in_general": "The crystal is relaxed with density functional theory in VASP, a plane-wave PAW code, using optB88-vdW, a nonlocal van der Waals functional, with spin. DFT starts from a learned potential's guess (PET-MAD or PET-OMat) where that lies near the starting structure, and from the starting structure too where the guess goes far. A few collinear magnetic orders are tried wherever a moment survives, and the relaxation keeps the starting symmetry unless such an order lowers it. All this is at 0 K, for perfectly ordered crystals, without zero-point energy, spin–orbit coupling or a Hubbard U. VASP gives the energies, forces and stresses, and our own optimiser moves the atoms and the cell, with the stress corrected for the finite cutoff."}, "structure": {"cell": {"a": 14.048, "c": 9.372}, "sites": [["Zn", "18f", 0.0174, 0.2096, 0.0842], ["Zn", "18f", 0.0228, 0.2145, 0.4183], ["Si", "18f", 0.0158, 0.2115, 0.7504], ["O", "18f", 0.0034, 0.322, 0.7486], ["O", "18f", 0.0774, 0.2061, 0.8965], ["O", "18f", 0.0823, 0.2081, 0.6068], ["O", "18f", 0.1052, 0.2156, 0.2498]], "relaxed_in": "optB88-vdW", "starting_structure": "a measured one from the Crystallography Open Database", "before_relaxation": {"space_group": "R-3", "cell": {"a": 13.948, "c": 9.315}, "sites": [["Zn", "18f", 0.0174, 0.2091, 0.0846], ["Zn", "18f", 0.0231, 0.215, 0.4186], ["Si", "18f", 0.0161, 0.2116, 0.7506], ["O", "18f", 0.0042, 0.322, 0.751], ["O", "18f", 0.0773, 0.2056, 0.8964], ["O", "18f", 0.0836, 0.2092, 0.6074], ["O", "18f", 0.106, 0.2164, 0.2505]]}}, "values": {"volume_Å3_per_atom": 12.71, "density_g_per_cm3": 4.16, "formation_energy_eV_per_atom": -2.214, "band_gap_eV": 2.84, "least_direct_gap_eV": 2.84, "magnetic_order": "none"}, "measured": ["Measured at an unlisted temperature: a = 13.948 Å and c = 9.315 Å (Klaska et al., Acta Crystallographica B, 1978; COD 9007627). The relaxed volume is 2.1% larger. In the measured cell, the relaxed fractional coordinates put every atom within 0.03 Å of its measured place."], "notes_on_the_results": {"notes": ["Relaxed Zn₂SiO₄: space group R-3, 42 atoms in the primitive cell, 12.71 Å³ per atom, 4.16 g/cm³", "Neighbours: Zn1 and Zn2 have 4 O at 1.95 to 2.00 Å [ZnO₄ tetrahedron, angles 103 to 117°]. Si has 4 O (1 at 1.64 and 3 at 1.65 Å) [SiO₄ tetrahedron]. O1, O2, O3 and O4 have 1 Si at 1.64 to 1.65 Å and 2 Zn at 1.95 to 2.00 Å. The shortest Zn–Si distance is 3.11 Å and Zn–Zn 3.13 Å.", "Formation energy: −2.214 eV per atom, from hcp Zn (space group P6_3/mmc), Si (space group Fd-3m) and O₂ molecules.", "Magnetism: no moments survive from a start with parallel spins.", "Band gap (optB88-vdW): 2.84 eV, direct, at Γ."]}, "run_times": {"this_calculation": ["The learned potential PET-MAD, first guess at the structure, which DFT may not use (42 atoms): 16 s on 4 vCPUs (AMD EPYC).", "VASP, optB88-vdW single point, 2 runs (42 atoms): 3.8 min (54 k-points) and 4.2 min (3×3×3 k-mesh, spin-polarised, light settings) on 32 vCPUs (AMD EPYC).", "The learned potential PET-OMat, finite-difference Hessian to precondition DFT's relaxation (42 atoms): 11 s on 4 vCPUs (AMD EPYC).", "VASP, optB88-vdW relaxation (42 atoms, 3×3×3 k-mesh, 3 steps): 9.7 min on 32 vCPUs (AMD EPYC).", "VASP, optB88-vdW single point with band energies (42 atoms, 3×3×3 k-mesh, bands at 50 k-points): 9.4 min on 32 vCPUs (AMD EPYC).", "Together these used 14 vCPU-hours."]}}